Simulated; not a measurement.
{"material": "Fm-3m TaN(100) on Pnma NiSi(111)", "family": "joints between two conductors", "design": {"substrate": "NiSi", "film": "TaN Fm-3m", "fit": 1}, "method": "One abrupt interface between two stoichiometric slabs in vacuum, at 0 K, with the film strained to the substrate. Indices are on the axes of each space group's standard setting. Each crystal was relaxed beforehand in r²SCAN+rVV10 in VASP. The learned potential PET-MAD ranked its faces and endings, and with D3 chose the arrangement, and but for magnetic metals and some other magnets set the film's thinning and inner displacements and each slab's far face, which DFT holds as they are. r²SCAN+rVV10 in our DFT code (PAW, 480 eV, dipole correction) relaxed up to 6 Å on each side of the interface, and the same atoms of each slab alone, for up to three pairs of endings. The values are those of the pair with the highest work of separation less the cost of its two cuts, which is the potential's less what the bare slabs gain in DFT. That pair's bare substrate is then looked up in a table, made once beforehand, of the slabs that this library's calculations relaxed for the same cut of that face. The lowest in the same cell and on the same k-mesh is taken, unless one on another mesh, or in a smaller cell that tiles this one, is clearly lower. Any with more paired anions is passed over. The table's slab is run as it stands, in this cell and on this k-mesh, and here it's 0.07 J/m² lower than the search's own. So the work of separation, the substrate's bare levels and the contact potential are that slab's. The bare film is the search's own, and may not be its lowest.", "check_against_measurements": {"summary": "The works were compared with published values for 30 pairs. The 6 pairs of solid elements, whose values rest on estimated surface energies, were 0.27 J/m² off (root mean square), but the 24 of a metal on a carbide, nitride or boride, mostly measured as liquid drops and then raised by 28% (the median by which the solid metals' calculated surface energies exceed their liquids' measured surface tensions), were 1.3 J/m² too high on average, and their differences hardly beat predicting none (1.15 against 1.26 J/m²). The work functions of 41 faces, nearly all of elements, were 0.31 eV off, and 0.11 eV too low on average. Works between other compounds, and the distance, are unchecked. About a fifth of the library was added after this comparison: most of its magnets, ordered alloys and semimetals, every crystal of over 24 atoms, and those with Pr, Nd or a noble gas.", "properties": {"work of separation": {"bar": "missed, with an error in a change of 1.18 J/m², against a bar of 0.45 and 1.44 for predicting no change", "least_change_taken_as_resolved": "1.45 J/m²"}, "contact potential": {"bar": "missed, with an error in a change of 0.41 eV, against a bar of 0.30 and 0.82 for predicting no change", "least_change_taken_as_resolved": "0.45 eV"}}}, "warnings": ["Nothing tests how far the two crystals would react in time, or whether this interface could be grown. Other faces, endings or oxygen contents can give very different values."], "caution": "Some of these results are doubtful; see the notes after them.", "substrate": {"formula": "NiSi", "space_group": "Pnma", "lattice_lengths_A": [5.109, 3.329, 5.567], "face": "(111)", "cells_in_the_ending": 1, "outer_planes_before_relaxing": "Ni₂, NiSi at 1.1 Å, NiSi₂ at 1.4 Å, Si at 1.8 Å", "on_the_relaxed_bare_face": "each element's outermost atom lies at a depth of 0.0 Å for Ni and 0.6 Å for Si", "bare_work_function_eV": 4.77}, "film": {"formula": "TaN", "space_group": "Fm-3m", "lattice_lengths_A": [4.389, 4.389, 4.389], "face": "(100)", "cells_in_the_ending": 1, "outer_planes_before_relaxing": "TaN, TaN at 2.2 Å", "on_the_relaxed_bare_face": "each element's outermost atom lies at a depth of 0.0 Å for N and 0.4 Å for Ta", "note": "The lattice lengths are the unstrained crystal's, and the bare levels the strained film's.", "bare_work_function_eV": 3.0}, "fit": "8 cells of TaN(100) on 2 of NiSi(111), with [01-1] along [1-10], in 75.9 Å² and 176 atoms; the film is strained by +1.9% and −3.3% in the plane and +0.6% along its normal", "values": {"work_of_separation_J_per_m2": 2.77, "shortest_distance_across_A": 1.94, "contact_potential_eV": -1.77}, "standard_errors": {}, "definitions": {"work_of_separation_J_per_m2": "The energy to part the interface into two relaxed slabs, with the film still strained.", "shortest_distance_across_A": "The shortest distance between an atom of the substrate and one of the film.", "contact_potential_eV": "The film's work function less the substrate's, on the bare faces that join."}, "search": ["the learned potential PET-MAD, with D3's dispersion, relaxed 30 placings of 3 pairs of endings, and has a work of separation of 2.76 J/m² for this one, against its own bare slabs", "NiSi ends, before relaxing and in one cell of its face, in Ni₂, NiSi at 1.1 Å, NiSi₂ at 1.4 Å, Si at 1.8 Å", "TaN ends, before relaxing and in one cell of its face, in TaN, TaN at 2.2 Å"], "other_endings": ["with NiSi ending in NiSi, NiSi₂ at 0.4 Å, Si at 0.8 Å, Ni₂ at 1.6 Å, the search's own cells rank 0.28 J/m² behind in the same DFT, and that pair was taken no further", "with NiSi ending in Ni, NiSi at 0.8 Å, NiSi₂ at 1.2 Å, Si at 1.5 Å (the cut goes through a plane of Ni₂, and leaves it partly filled, with Ni), the search's own cells rank 0.29 J/m² behind in the same DFT, and that pair was taken no further"], "bonding": "shortest distance across 1.94 Å (N–Ni, the film's atom first); contacts within 1.17 times their covalent radii and 0.7 Å of both atoms' shortest: N–Ni 2.6 per nm² at 1.94–1.96 Å, Ta–Si 13.2 per nm² at 2.52–3.16 Å, Ta–Ni 17.1 per nm² at 2.53–3.21 Å", "structure": {"cell_A": [[6.098, 0.0, 0.0], [2.464, 12.453, 0.0], [0.0, 0.0, 38.4]], "symbols": "Si Ni Si Si Ni Si Ni Ni Si Ni Si Si Ni Si Ni Ni Si Ni Si Si Ni Si Ni Ni Si Ni Si Si Ni Si Ni Ni Si Ni Si Si Ni Si Ni Ni Si Ni Si Si Ni Si Ni Ni Si Ni Si Si Ni Si Ni Ni Si Ni Si Si Ni Si Ni Ni Si Ni Si Si Ni Si Ni Ni Si Ni Si Si Ni Si Ni Ni Ta N Ta N Ta N Ta N Ta N Ta N Ta N Ta N Ta N Ta N Ta N Ta N Ta N Ta N Ta N Ta N Ta N Ta N Ta N Ta N Ta N Ta N Ta N Ta N Ta N Ta N Ta N Ta N Ta N Ta N Ta N Ta N Ta N Ta N Ta N Ta N Ta N Ta N Ta N Ta N Ta N Ta N Ta N Ta N Ta N Ta N Ta N Ta N", "substrate_atoms": 80, "positions_from_the_learned_potential_A": [[3.08, 2.71, 6.94], [4.71, 1.14, 7.13], [1.3, 5.72, 7.11], [0.78, 0.24, 7.12], [3.52, 4.87, 7.38], [5.37, 3.43, 7.51], [1.43, 3.71, 8.25], [2.39, 1.23, 8.57], [4.65, 1.58, 9.31], [0.24, 0.02, 9.48], [3.12, 4.47, 9.63], [6.78, 5.46, 9.66], [5.38, 3.72, 9.88], [0.98, 2.19, 10.02], [3.22, 2.49, 10.8], [4.19, 0.01, 11.03], [0.33, 0.31, 11.76], [6.32, 5.01, 11.97], [4.92, 3.25, 12.11], [2.48, 4.25, 12.17], [1.07, 2.49, 12.32], [2.78, 0.96, 12.53], [5.02, 1.26, 13.22], [4.17, 5.01, 13.5], [6.38, 5.32, 14.27], [2.01, 3.77, 14.49], [0.64, 1.99, 14.57], [4.27, 3.0, 14.58], [2.87, 1.24, 14.79], [2.72, 5.93, 14.93], [0.83, 0.06, 15.84], [5.91, 3.81, 15.96], [2.01, 4.1, 16.88], [3.82, 2.63, 16.77], [2.25, 1.3, 17.47], [5.91, 1.76, 16.93], [2.55, 6.34, 17.11], [4.36, 4.71, 17.53], [6.52, 5.35, 18.08], [0.77, 2.96, 18.42], [7.36, 8.93, 6.94], [2.9, 7.37, 7.13], [5.58, 11.94, 7.11], [5.06, 6.46, 7.12], [7.8, 11.09, 7.38], [3.55, 9.66, 7.51], [5.71, 9.94, 8.25], [6.67, 7.45, 8.57], [2.83, 7.8, 9.31], [4.52, 6.25, 9.48], [7.41, 10.7, 9.63], [4.96, 11.68, 9.66], [3.56, 9.94, 9.88], [5.26, 8.42, 10.02], [7.5, 8.72, 10.8], [2.37, 6.23, 11.03], [4.62, 6.54, 11.76], [4.51, 11.24, 11.97], [3.1, 9.47, 12.11], [6.76, 10.48, 12.17], [5.35, 8.71, 12.32], [7.06, 7.18, 12.53], [3.2, 7.49, 13.24], [2.38, 11.23, 13.5], [4.62, 11.52, 14.28], [6.32, 9.98, 14.43], [4.88, 8.23, 14.62], [2.48, 9.24, 14.66], [7.13, 7.49, 14.8], [7.09, 12.2, 14.97], [4.92, 6.25, 15.83], [4.17, 9.95, 16.02], [6.41, 10.45, 16.66], [1.95, 8.9, 16.91], [6.49, 7.32, 17.02], [4.02, 7.97, 17.38], [4.62, 0.06, 17.2], [2.82, 11.01, 17.53], [4.94, 11.6, 17.88], [5.74, 9.07, 18.3], [5.93, 9.24, 31.09], [4.47, 7.68, 31.46], [4.53, 7.6, 29.17], [5.98, 9.16, 28.91], [5.94, 9.22, 26.69], [4.47, 7.68, 26.9], [4.5, 7.61, 24.69], [6.0, 9.14, 24.49], [5.93, 9.19, 22.24], [4.59, 7.54, 22.46], [4.52, 7.67, 20.21], [5.93, 9.38, 20.19], [2.88, 9.24, 31.09], [7.52, 7.68, 31.46], [7.58, 7.6, 29.17], [2.93, 9.16, 28.91], [2.89, 9.22, 26.69], [7.52, 7.68, 26.9], [1.57, 7.53, 24.67], [2.99, 9.11, 24.43], [2.99, 9.1, 22.16], [7.51, 7.69, 22.46], [1.8, 7.48, 19.35], [2.75, 9.2, 20.09], [2.73, 12.35, 31.09], [7.38, 10.8, 31.46], [7.43, 10.72, 29.17], [2.79, 12.27, 28.91], [2.74, 12.34, 26.69], [7.37, 10.79, 26.9], [7.56, 10.62, 24.69], [2.73, 12.33, 24.47], [2.83, 12.21, 22.25], [7.44, 10.69, 22.48], [7.33, 10.87, 19.5], [2.53, 12.45, 20.18], [5.78, 12.35, 31.09], [4.33, 10.8, 31.46], [4.39, 10.72, 29.17], [5.83, 12.27, 28.91], [5.79, 12.34, 26.69], [4.32, 10.79, 26.9], [4.34, 10.76, 24.69], [5.99, 12.12, 24.53], [5.76, 12.35, 22.38], [4.41, 10.69, 22.43], [4.19, 10.82, 20.16], [5.94, 12.32, 20.32], [6.22, 3.01, 31.09], [4.77, 1.46, 31.46], [4.82, 1.38, 29.17], [6.27, 2.93, 28.91], [6.23, 3.0, 26.69], [4.76, 1.45, 26.9], [4.74, 1.44, 24.68], [6.41, 2.78, 24.51], [6.17, 3.0, 22.35], [4.88, 1.3, 22.5], [4.65, 1.45, 19.4], [6.2, 2.77, 20.24], [3.17, 3.01, 31.09], [1.72, 1.46, 31.46], [1.78, 1.38, 29.17], [3.22, 2.93, 28.91], [3.18, 3.0, 26.69], [1.71, 1.45, 26.9], [1.91, 1.24, 24.63], [3.13, 3.04, 24.54], [3.34, 2.84, 22.39], [1.7, 1.46, 22.37], [1.79, 1.26, 20.14], [3.29, 2.94, 20.3], [6.07, 6.12, 31.09], [4.62, 4.57, 31.46], [4.68, 4.49, 29.17], [6.13, 6.05, 28.91], [6.08, 6.11, 26.69], [4.62, 4.57, 26.9], [4.81, 4.4, 24.64], [6.08, 6.12, 24.41], [6.21, 5.98, 22.17], [4.59, 4.57, 22.39], [4.85, 4.49, 20.12], [6.26, 6.3, 20.0], [3.03, 6.12, 31.09], [1.57, 4.57, 31.46], [1.63, 4.49, 29.17], [3.08, 6.05, 28.91], [3.03, 6.11, 26.69], [1.57, 4.57, 26.9], [1.53, 4.55, 24.68], [3.17, 5.93, 24.48], [2.97, 6.16, 22.32], [1.69, 4.41, 22.44], [1.69, 4.57, 20.23], [3.18, 6.01, 20.17]], "relaxed_positions_A": [[3.08, 2.71, 6.94], [4.71, 1.14, 7.13], [1.3, 5.72, 7.11], [0.78, 0.24, 7.12], [3.52, 4.87, 7.38], [5.37, 3.43, 7.51], [1.43, 3.71, 8.25], [2.39, 1.23, 8.57], [4.65, 1.58, 9.31], [0.24, 0.02, 9.48], [3.12, 4.47, 9.63], [6.78, 5.46, 9.66], [5.38, 3.72, 9.88], [0.98, 2.19, 10.02], [3.22, 2.49, 10.8], [4.19, 0.01, 11.03], [0.33, 0.31, 11.76], [6.32, 5.01, 11.97], [4.92, 3.25, 12.11], [2.48, 4.25, 12.17], [1.07, 2.49, 12.32], [2.78, 0.96, 12.53], [5.03, 1.26, 13.23], [4.17, 5.01, 13.53], [6.4, 5.31, 14.28], [2.04, 3.78, 14.51], [0.66, 1.99, 14.59], [4.29, 3.01, 14.63], [2.89, 1.24, 14.8], [2.74, 5.95, 14.99], [0.86, 0.05, 15.84], [5.96, 3.79, 15.98], [2.08, 4.06, 16.92], [3.88, 2.61, 16.85], [2.31, 1.28, 17.55], [5.96, 1.73, 16.95], [2.65, 6.31, 17.2], [4.43, 4.72, 17.57], [6.64, 5.27, 18.07], [0.81, 2.9, 18.47], [7.36, 8.93, 6.94], [2.9, 7.37, 7.13], [5.58, 11.94, 7.11], [5.06, 6.46, 7.12], [7.8, 11.09, 7.38], [3.55, 9.66, 7.51], [5.71, 9.94, 8.25], [6.67, 7.45, 8.57], [2.83, 7.8, 9.31], [4.52, 6.25, 9.48], [7.41, 10.7, 9.63], [4.96, 11.68, 9.66], [3.56, 9.94, 9.88], [5.26, 8.42, 10.02], [7.5, 8.72, 10.8], [2.37, 6.23, 11.03], [4.62, 6.54, 11.76], [4.51, 11.24, 11.97], [3.1, 9.47, 12.11], [6.76, 10.48, 12.17], [5.35, 8.71, 12.32], [7.06, 7.18, 12.53], [3.21, 7.49, 13.24], [2.39, 11.23, 13.51], [4.63, 11.52, 14.27], [6.33, 9.97, 14.44], [4.89, 8.21, 14.64], [2.49, 9.24, 14.67], [7.14, 7.49, 14.81], [7.11, 12.2, 14.99], [4.94, 6.23, 15.82], [4.19, 9.96, 16.02], [6.42, 10.43, 16.67], [1.95, 8.88, 16.92], [6.53, 7.25, 17.06], [4.06, 7.98, 17.35], [4.65, 0.04, 17.23], [2.84, 11.0, 17.51], [4.95, 11.56, 17.9], [5.73, 9.04, 18.3], [5.97, 9.16, 31.14], [4.52, 7.61, 31.51], [4.58, 7.53, 29.22], [6.03, 9.08, 28.96], [5.98, 9.15, 26.74], [4.52, 7.6, 26.95], [4.49, 7.59, 24.75], [5.99, 9.14, 24.53], [5.95, 9.16, 22.23], [4.63, 7.51, 22.49], [4.39, 7.7, 20.23], [5.99, 9.31, 20.21], [2.92, 9.16, 31.14], [7.57, 7.61, 31.51], [7.63, 7.53, 29.22], [2.98, 9.08, 28.96], [2.93, 9.15, 26.74], [7.56, 7.6, 26.95], [1.53, 7.56, 24.74], [2.99, 9.08, 24.42], [2.98, 9.02, 22.16], [7.5, 7.67, 22.51], [1.7, 7.5, 19.39], [2.68, 9.27, 20.09], [2.78, 12.27, 31.14], [7.42, 10.72, 31.51], [7.48, 10.64, 29.22], [2.83, 12.2, 28.96], [2.79, 12.26, 26.74], [7.42, 10.72, 26.95], [7.6, 10.58, 24.74], [2.75, 12.33, 24.55], [2.85, 12.16, 22.3], [7.43, 10.66, 22.51], [7.35, 10.83, 19.46], [2.54, 12.36, 20.21], [5.83, 12.27, 31.14], [4.37, 10.72, 31.51], [4.43, 10.64, 29.22], [5.88, 12.2, 28.96], [5.83, 12.26, 26.74], [4.37, 10.72, 26.95], [4.33, 10.71, 24.73], [6.0, 12.05, 24.57], [5.79, 12.3, 22.41], [4.43, 10.6, 22.49], [4.19, 10.83, 20.21], [5.96, 12.28, 20.34], [6.27, 2.93, 31.14], [4.81, 1.38, 31.51], [4.87, 1.3, 29.22], [6.32, 2.86, 28.96], [6.27, 2.92, 26.74], [4.81, 1.38, 26.95], [4.72, 1.38, 24.69], [6.4, 2.71, 24.59], [6.17, 2.96, 22.42], [4.9, 1.25, 22.49], [4.69, 1.39, 19.45], [6.18, 2.72, 20.28], [3.22, 2.93, 31.14], [1.76, 1.38, 31.51], [1.82, 1.3, 29.22], [3.27, 2.86, 28.96], [3.22, 2.92, 26.74], [1.76, 1.38, 26.95], [1.96, 1.24, 24.68], [3.14, 3.05, 24.6], [3.4, 2.84, 22.42], [1.75, 1.42, 22.44], [1.8, 1.23, 20.2], [3.32, 2.88, 20.35], [6.12, 6.05, 31.14], [4.67, 4.49, 31.51], [4.72, 4.41, 29.22], [6.17, 5.97, 28.96], [6.13, 6.03, 26.74], [4.66, 4.49, 26.95], [4.82, 4.41, 24.68], [6.07, 6.15, 24.49], [6.28, 5.94, 22.23], [4.62, 4.59, 22.44], [4.89, 4.43, 20.14], [6.22, 6.35, 20.22], [3.07, 6.05, 31.14], [1.62, 4.49, 31.51], [1.68, 4.41, 29.22], [3.12, 5.97, 28.96], [3.08, 6.03, 26.74], [1.61, 4.49, 26.95], [1.47, 4.51, 24.69], [3.13, 5.92, 24.57], [2.98, 6.16, 22.4], [1.74, 4.34, 22.47], [1.7, 4.55, 20.28], [3.17, 5.97, 20.27]], "largest_force_eV_per_A": 0.071}, "notes_on_the_results": {"warnings": ["Alone, the slab of NiSi has rearranged, moving an atom of Ni by 2.4 Å. Its bare levels are that slab's, and the work is measured against it.", "The method joins the film to the table's slab again only where under 0.5 J/m² of work is left, so this joined cell is the search's own, and may not be the lowest. A lower one would have a higher work, and could have another line-up and dipole.", "The comparison with measurements had each search's own bare slabs and joined cell, so it doesn't test a work that is found this way."]}, "run_times": ["structure search with the learned potential PET-MAD and D3 (176 atoms): 324 s on 16 vCPUs (AMD EPYC).", "r²SCAN+rVV10 relaxation of a slab in our DFT code, 8 runs (80 to 176 atoms): 112 to 1,692 s each on 16 vCPUs (AMD EPYC, Intel Xeon).", "r²SCAN+rVV10 single point of a slab in our DFT code, 3 runs (176 atoms): 220 to 505 s each on 60 vCPUs (AMD EPYC, Intel Xeon).", "r²SCAN+rVV10 single point of a slab in our DFT code, 4 runs (80 to 96 atoms): 95 to 193 s each on 16 vCPUs (AMD EPYC, Intel Xeon).", "r²SCAN+rVV10 single point of the table's slab in our DFT code (80 atoms): 118 s on 16 vCPUs (AMD EPYC)."]}